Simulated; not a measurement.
{"material": "amorphous SiO₂/largely crystalline HfO₂ with an oxide layer of 50% Nb and 50% W", "family": "dipole layers between amorphous silica and largely crystalline hafnia", "design": {"dopant": "W", "codopant": "Nb", "share": 50}, "added_cations_1e14_per_cm2": {"Nb": 3.63, "W": 3.63}, "method": "Learned potentials made this structure. NEP89 quenched the two films, and PET-MAD relaxed them, and then, with every mass set to 25 u, melted the middle of the stack at 5000 K, held it at 3200 K for 4.5 ps, cooled it to 1400 K in 9 ps and then to 100 K, and relaxed it. r²SCAN at 500 eV (PAW, Γ point, dipole correction) then relaxed it for up to 12 steps, towards 0.12 eV/Å. Atoms tagged 0 stayed where the potentials put them, and those tagged 2 moved as one body. The undoped stacks' and crystalline oxides' values were calculated beforehand in the DFT code, with the same PAW files. A threshold shift is the vacuum step of a blank, which is the same stack with a layer of HfO₂, less this stack's.", "check_against_measurements": "This method missed its check: for six elements, differences between mean shifts were 0.32 V off, where 0.25 was allowed and predicting no change gives 0.44. That supports a large change's direction, and not its size. The other quantities are unchecked. No measured shift was compared for Nb. No measured shift was compared for W.", "limits": "There is no silicon channel, gate metal or fixed charge, and the layer was put at the interface by hand. The potentials have no explicit long-range electrostatics. PET-MAD's energies favour large dipoles more than r²SCAN's do, so it probably exaggerates differences between layers. The slab's free faces can set its gap. The melt's height is fixed by an assumed volume for each oxide, which the added thickness mostly repeats.", "note": "This is one small glass. Its step scatters from glass to glass by 0.6 to 1.2 V, depending on the layer, so only the mean of many is a prediction. A state's shares are as the DFT code divides it among the atoms, and another division would give other shares.", "zero_of_the_shifts": "The blank only adds HfO₂ to HfO₂, which should shift nothing, yet its vacuum step lies 0.26 ± 0.05 V from that of the stack with no layer, for an unknown cause. So the zero of these shifts is unsure by about that much, and those from the blank were mostly more negative than the measured ones. This layer's mean shift is negative from the blank and positive from the stack with no layer, so the calculation doesn't show which way it moves a threshold.", "threshold_shift_of_all_cells_V": {"mean": -0.251, "standard_error": 0.067, "cells": 125, "mean_from_the_stack_with_no_layer": 0.015}, "r2SCAN": {"vacuum_step_hafnia_less_silica_eV": -1.141, "slab_gap_eV": 2.856, "highest_filled_state_shares": {"O": 0.95, "Si": 0.0, "Hf": 0.05, "W": 0.0, "Nb": 0.0}, "lowest_empty_state_shares": {"O": 0.38, "Si": 0.01, "Hf": 0.02, "W": 0.56, "Nb": 0.03}, "threshold_shift_V": -0.15, "largest_force_left_eV_per_angstrom": 0.1, "dopants": {"Nb": {"effective_coordination_number": 4.53, "oxygen_bond_angstrom": 1.913, "share_of_its_oxygens_on_Si": 0.22, "share_of_its_oxygens_on_Hf": 0.5}, "W": {"effective_coordination_number": 4.42, "oxygen_bond_angstrom": 1.834, "share_of_its_oxygens_on_Si": 0.17, "share_of_its_oxygens_on_Hf": 0.56}}, "Si_O_Si_bridges": 43, "oxygens_on_one_Si": 10, "O_O_bonds": 0}, "structure_from_the_learned_potentials": {"cell_angstrom": [10.5, 10.5, 30.0], "elements": "O Si O Si O O O Si Si Si Si O O O O O O O Si O O O O O O O O Si Si O O O Si Si Si Si O O O O O Si O Si Si O O Si O O O Si Si Si O O Si O O O O O O O O O O Si Si O O Si O O O Hf Hf O O O O Hf Hf O O Hf O O O Hf Hf O Hf O O O O O O Hf Hf Hf O Hf Hf O O O O O O O O O Hf Hf Hf O O O O Hf Hf O O O Hf O O Hf O Hf Hf O Hf O O O O Hf O O O O O O O O O W Nb O Nb O O O O O O O O W W O O Nb O W O O O Nb O O", "tags": "000111001000100001110011001000101100001100001110000111111100111110111110122111221122221221111121112222111211111111122221222222111121212122122222111111111111111111111111111111", "positions_angstrom": [[5.39, 8.342, 5.666], [2.246, 3.444, 5.75], [2.34, 6.485, 7.734], [2.594, 9.34, 11.071], [9.062, 5.64, 10.233], [6.451, 9.595, 12.444], [1.194, 2.421, 5.032], [0.856, 8.887, 6.248], [7.731, 4.831, 9.887], [4.861, 2.137, 6.364], [2.404, 6.354, 6.105], [0.125, 1.775, 7.357], [9.759, 9.033, 10.065], [1.341, 10.381, 5.811], [5.27, 7.155, 7.982], [6.27, 3.005, 6.376], [5.158, 4.375, 8.225], [3.462, 3.064, 10.076], [2.539, 1.83, 10.612], [3.723, 8.926, 12.159], [3.773, 2.955, 5.457], [7.704, 4.504, 8.26], [9.109, 10.287, 12.29], [2.061, 4.194, 13.852], [3.962, 6.274, 5.736], [1.108, 8.76, 7.846], [2.496, 8.308, 9.837], [6.443, 4.4, 7.229], [5.823, 9.786, 6.28], [7.312, 9.922, 5.691], [5.891, 2.37, 9.956], [1.628, 7.661, 5.51], [0.794, 7.067, 16.396], [6.626, 2.74, 11.351], [0.986, 2.712, 8.337], [5.941, 8.342, 8.837], [6.418, 5.698, 6.237], [5.719, 9.681, 7.908], [3.122, 0.332, 10.661], [9.546, 7.792, 12.488], [4.353, 1.982, 7.916], [0.433, 1.247, 5.854], [5.031, 0.62, 5.806], [8.786, 10.09, 6.243], [10.071, 9.139, 11.658], [7.574, 10.439, 10.208], [5.381, 8.425, 10.323], [1.553, 7.498, 8.747], [9.752, 8.802, 5.98], [9.444, 0.815, 5.392], [1.853, 4.984, 5.415], [1.221, 3.55, 12.632], [0.077, 5.104, 10.095], [5.28, 8.61, 11.92], [1.145, 9.394, 11.841], [2.029, 2.274, 12.066], [7.583, 0.076, 11.823], [6.404, 5.554, 10.511], [0.121, 3.906, 8.984], [8.699, 10.322, 7.859], [7.566, 8.162, 8.901], [5.62, 3.594, 12.282], [3.618, 5.604, 11.32], [0.708, 6.508, 9.641], [1.356, 1.72, 9.535], [2.088, 3.343, 7.349], [0.782, 4.59, 11.461], [8.448, 9.493, 9.214], [4.714, 3.029, 9.062], [7.946, 3.509, 10.829], [10.303, 2.921, 13.2], [5.295, 6.881, 6.38], [4.512, 6.122, 16.487], [7.777, 0.552, 24.964], [7.449, 9.302, 23.15], [4.687, 7.273, 18.252], [6.662, 2.716, 16.552], [1.091, 8.071, 21.364], [10.218, 0.557, 24.913], [4.92, 9.309, 22.954], [0.627, 9.564, 19.078], [3.622, 5.47, 21.133], [1.087, 4.052, 23.439], [2.526, 4.051, 24.966], [4.967, 7.557, 24.912], [8.923, 5.802, 24.539], [5.586, 1.598, 18.408], [7.777, 4.052, 24.968], [2.2, 2.302, 23.151], [5.332, 2.09, 20.629], [5.781, 10.209, 17.32], [4.618, 5.482, 14.151], [3.112, 4.571, 15.499], [5.698, 8.264, 16.645], [2.527, 0.551, 24.965], [8.583, 2.075, 17.509], [7.358, 2.562, 20.117], [3.58, 0.707, 20.834], [7.449, 2.304, 23.152], [3.672, 5.802, 24.54], [3.672, 9.301, 24.539], [6.337, 4.054, 23.44], [5.334, 9.101, 19.18], [6.765, 5.023, 19.589], [4.458, 9.28, 21.007], [2.199, 9.302, 23.151], [1.162, 8.603, 16.197], [6.262, 7.952, 21.351], [3.729, 2.932, 19.6], [2.169, 3.929, 21.341], [0.519, 0.816, 16.617], [4.591, 5.576, 19.362], [10.195, 1.932, 19.394], [0.948, 0.426, 21.316], [3.655, 2.192, 17.708], [1.086, 0.552, 23.44], [8.923, 2.303, 24.541], [10.218, 4.058, 24.909], [10.172, 2.31, 22.955], [6.09, 0.33, 21.257], [7.778, 7.552, 24.965], [1.087, 7.553, 23.437], [8.922, 9.302, 24.54], [2.527, 7.551, 24.963], [10.171, 9.312, 22.953], [10.17, 5.811, 22.954], [7.429, 8.631, 19.924], [8.805, 5.417, 13.599], [4.653, 3.264, 16.253], [1.93, 9.828, 17.525], [2.199, 5.801, 23.151], [2.031, 2.039, 20.554], [6.336, 7.552, 23.439], [3.626, 7.46, 20.981], [6.336, 0.552, 23.439], [0.328, 4.245, 18.539], [7.45, 5.802, 23.153], [10.218, 7.558, 24.91], [1.934, 5.978, 16.22], [3.672, 2.302, 24.541], [4.922, 2.308, 22.957], [4.967, 4.056, 24.912], [4.968, 0.554, 24.911], [4.92, 5.811, 22.955], [9.318, 7.854, 20.153], [1.909, 1.458, 18.581], [2.108, 3.182, 16.705], [7.14, 7.058, 14.768], [7.141, 1.537, 12.27], [10.349, 5.761, 19.289], [0.252, 2.399, 17.403], [10.439, 6.862, 17.796], [5.151, 5.44, 12.034], [1.275, 6.002, 20.238], [10.07, 3.673, 16.01], [6.791, 4.222, 17.883], [7.496, 3.217, 14.825], [8.896, 9.022, 14.83], [6.817, 6.95, 18.911], [8.805, 10.297, 20.622], [5.651, 4.135, 21.202], [0.008, 9.3, 20.732], [5.23, 7.101, 15.027], [3.004, 8.286, 18.195], [7.559, 10.172, 18.45], [9.173, 3.826, 14.389], [8.767, 5.221, 20.04], [8.866, 7.443, 14.196], [5.641, 7.253, 12.758], [10.16, 6.706, 15.252], [6.432, 0.84, 15.943], [8.425, 1.307, 19.294], [3.727, 0.245, 17.062], [4.098, 8.299, 14.637]]}, "structure_after_r2SCAN": {"cell_angstrom": [10.5, 10.5, 30.0], "elements": "O Si O Si O O O Si Si Si Si O O O O O O O Si O O O O O O O O Si Si O O O Si Si Si Si O O O O O Si O Si Si O O Si O O O Si Si Si O O Si O O O O O O O O O O Si Si O O Si O O O Hf Hf O O O O Hf Hf O O Hf O O O Hf Hf O Hf O O O O O O Hf Hf Hf O Hf Hf O O O O O O O O O Hf Hf Hf O O O O Hf Hf O O O Hf O O Hf O Hf Hf O Hf O O O O Hf O O O O O O O O O W Nb O Nb O O O O O O O O W W O O Nb O W O O O Nb O O", "tags": "000111001000100001110011001000101100001100001110000111111100111110111110122111221122221221111121112222111211111111122221222222111121212122122222111111111111111111111111111111", "positions_angstrom": [[5.39, 8.342, 5.666], [2.246, 3.444, 5.75], [2.34, 6.485, 7.734], [2.609, 9.376, 11.041], [9.075, 5.619, 10.258], [6.442, 9.608, 12.432], [1.194, 2.421, 5.032], [0.856, 8.887, 6.248], [7.738, 4.833, 9.887], [4.861, 2.137, 6.364], [2.404, 6.354, 6.105], [0.125, 1.775, 7.357], [9.758, 9.056, 10.062], [1.341, 10.381, 5.811], [5.27, 7.155, 7.982], [6.27, 3.005, 6.376], [5.158, 4.375, 8.225], [3.455, 3.088, 10.051], [2.566, 1.831, 10.584], [3.716, 8.956, 12.151], [3.773, 2.955, 5.457], [7.704, 4.504, 8.26], [9.1, 10.303, 12.284], [2.124, 4.175, 13.818], [3.962, 6.274, 5.736], [1.108, 8.76, 7.846], [2.493, 8.308, 9.841], [6.443, 4.4, 7.229], [5.823, 9.786, 6.28], [7.312, 9.922, 5.691], [5.876, 2.351, 9.953], [1.628, 7.661, 5.51], [0.911, 7.047, 16.359], [6.601, 2.746, 11.346], [0.986, 2.712, 8.337], [5.941, 8.342, 8.837], [6.418, 5.698, 6.237], [5.719, 9.681, 7.908], [3.18, 0.342, 10.596], [9.659, 7.825, 12.482], [4.353, 1.982, 7.916], [0.433, 1.247, 5.854], [5.031, 0.62, 5.806], [8.786, 10.09, 6.243], [10.095, 9.19, 11.647], [7.57, 10.457, 10.203], [5.365, 8.43, 10.315], [1.553, 7.498, 8.747], [9.752, 8.802, 5.98], [9.444, 0.815, 5.392], [1.853, 4.984, 5.415], [1.275, 3.533, 12.605], [0.094, 5.1, 10.096], [5.269, 8.631, 11.908], [1.161, 9.503, 11.797], [2.083, 2.249, 12.052], [7.574, 0.091, 11.818], [6.417, 5.575, 10.494], [0.121, 3.906, 8.984], [8.699, 10.322, 7.859], [7.564, 8.168, 8.915], [5.587, 3.606, 12.256], [3.622, 5.64, 11.272], [0.696, 6.513, 9.631], [1.36, 1.721, 9.534], [2.088, 3.343, 7.349], [0.839, 4.58, 11.438], [8.442, 9.506, 9.217], [4.717, 3.029, 9.056], [7.922, 3.504, 10.819], [10.355, 2.908, 13.163], [5.295, 6.881, 6.38], [4.622, 6.096, 16.43], [7.93, 0.474, 24.872], [7.602, 9.224, 23.059], [4.844, 7.226, 18.202], [6.767, 2.675, 16.488], [1.259, 8.028, 21.264], [10.371, 0.479, 24.821], [5.073, 9.23, 22.863], [0.774, 9.513, 18.988], [3.763, 5.406, 21.042], [1.24, 3.974, 23.348], [2.679, 3.973, 24.874], [5.12, 7.479, 24.821], [9.076, 5.724, 24.448], [5.729, 1.572, 18.294], [7.93, 3.974, 24.876], [2.353, 2.224, 23.06], [5.485, 2.036, 20.555], [5.912, 10.184, 17.234], [4.657, 5.488, 14.099], [3.215, 4.544, 15.444], [5.827, 8.226, 16.568], [2.68, 0.473, 24.874], [8.704, 2.008, 17.432], [7.499, 2.499, 20.023], [3.73, 0.637, 20.741], [7.602, 2.226, 23.061], [3.824, 5.724, 24.449], [3.825, 9.223, 24.448], [6.49, 3.976, 23.349], [5.498, 9.054, 19.103], [6.93, 4.981, 19.509], [4.601, 9.218, 20.923], [2.352, 9.224, 23.059], [1.308, 8.572, 16.138], [6.414, 7.883, 21.262], [3.882, 2.879, 19.539], [2.306, 3.849, 21.266], [0.657, 0.805, 16.53], [4.75, 5.509, 19.277], [10.345, 1.868, 19.293], [1.094, 0.357, 21.229], [3.784, 2.166, 17.642], [1.239, 0.474, 23.348], [9.076, 2.225, 24.449], [10.371, 3.98, 24.818], [10.325, 2.231, 22.864], [6.244, 0.256, 21.157], [7.931, 7.474, 24.873], [1.24, 7.474, 23.346], [9.075, 9.224, 24.448], [2.68, 7.473, 24.872], [10.324, 9.233, 22.862], [10.324, 5.733, 22.862], [7.569, 8.596, 19.849], [8.931, 5.44, 13.578], [4.775, 3.247, 16.19], [2.092, 9.8, 17.448], [2.352, 5.723, 23.059], [2.176, 1.967, 20.484], [6.49, 7.474, 23.348], [3.791, 7.391, 20.886], [6.489, 0.474, 23.347], [0.491, 4.212, 18.493], [7.603, 5.723, 23.062], [10.371, 7.479, 24.819], [2.038, 5.951, 16.149], [3.825, 2.223, 24.45], [5.075, 2.23, 22.865], [5.12, 3.978, 24.821], [5.121, 0.476, 24.82], [5.074, 5.733, 22.864], [9.467, 7.793, 20.093], [2.07, 1.384, 18.51], [2.229, 3.151, 16.646], [7.214, 7.066, 14.67], [7.12, 1.546, 12.264], [10.523, 5.72, 19.267], [0.391, 2.367, 17.332], [10.614, 6.833, 17.786], [5.145, 5.46, 12.0], [1.469, 5.93, 20.2], [10.172, 3.665, 15.978], [6.988, 4.191, 17.802], [7.58, 3.239, 14.765], [8.984, 9.026, 14.831], [6.97, 6.907, 18.825], [8.953, 10.239, 20.535], [5.812, 4.067, 21.119], [0.152, 9.235, 20.64], [5.312, 7.108, 14.975], [3.175, 8.288, 18.14], [7.698, 10.121, 18.36], [9.264, 3.841, 14.366], [8.924, 5.178, 19.981], [8.968, 7.458, 14.178], [5.639, 7.272, 12.73], [10.229, 6.713, 15.263], [6.588, 0.795, 15.857], [8.566, 1.246, 19.193], [3.872, 0.234, 16.959], [4.155, 8.298, 14.625]]}, "run_times": ["melt and quench of 2 cells with the learned potential PET-MAD, 64 runs (174 atoms): 2,181 to 5,642 s each on 4 vCPUs (AMD EPYC, Intel Xeon).", "r²SCAN relaxation, 128 runs (174 atoms): 111 to 949 s each on 16 vCPUs (AMD EPYC, Intel Xeon).", "HSE06 single point, 4 runs (174 atoms): 442 to 530 s each on 16 vCPUs (AMD EPYC)."]}